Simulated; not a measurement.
{"material": "amorphous SiO₂/largely crystalline HfO₂ with an oxide layer of 75% Sc and 25% Mo", "family": "dipole layers between amorphous silica and largely crystalline hafnia", "design": {"dopant": "Sc", "codopant": "Mo", "share": 25}, "added_cations_1e14_per_cm2": {"Mo": 1.81, "Sc": 5.44}, "method": "Learned potentials made this structure. NEP89 quenched the two films, and PET-MAD relaxed them, and then, with every mass set to 25 u, melted the middle of the stack at 5000 K, held it at 3200 K for 4.5 ps, cooled it to 1400 K in 9 ps and then to 100 K, and relaxed it. r²SCAN in our DFT code at 500 eV (PAW, Γ point, dipole correction) then relaxed it for up to 12 steps, towards 0.12 eV/Å. Atoms tagged 0 stayed where the potentials put them, and those tagged 2 moved as one body. The undoped stacks' and crystalline oxides' values were calculated beforehand in our DFT code, with the same PAW files. A threshold shift is the vacuum step of a blank, which is the same stack with a layer of HfO₂, less this stack's.", "check_against_measurements": {"summary": "This method missed its check against measured shifts twice. At first, against the stack with no layer, only three of La, Al, Y, Mg and Sc had the right sign, where four were asked. The blank was brought in after that, and Ti, Ta, Sr and three lanthanides were tried, the last with Y standing in for them in the melt. Differences between layers were then 0.32 V off (root mean square), where 0.25 was allowed and predicting no change gives 0.44. Against the blank, ten of the 11 shifts were too negative, and two of the three measured as positive weren't reproduced. The most negative shift was about twice the largest reported for it, and for the four new elements with negative measured shifts, differences were no better than predicting none. So the check supports a large change's direction, and not its size. Most measured doses are unknown, and two values are inferred from abstracts. The other elements, and the gap, thickness and energy, are unchecked.", "properties": {"threshold shift": {"bar": "missed, with differences between layers 0.32 V off, where 0.25 was allowed and predicting no change gives 0.44, and two of three measured positive shifts not reproduced", "least_change_taken_as_resolved": "0.75 V"}}}, "limits": "There is no silicon channel, gate metal or fixed charge, and the layer was put at the interface by hand. The potentials have no explicit long-range electrostatics. PET-MAD's energies favour large dipoles more than r²SCAN's do, so it probably exaggerates differences between layers. The slab's free faces can set its gap. The melt's height is fixed by an assumed volume for each oxide, which the added thickness mostly repeats.", "zero_of_the_shifts": "The blank only adds HfO₂ to HfO₂, which should shift nothing, yet its vacuum step lies 0.26 ± 0.05 V from that of the stack with no layer, for an unknown cause. So the zero of these shifts is unsure by about that much, and those from the blank were mostly more negative than the measured ones. This layer's mean shift is negative from the blank and positive from the stack with no layer, so the calculation doesn't show which way it moves a threshold.", "cells": 125, "threshold_shift_V": {"mean": -0.052, "standard_error": 0.078}, "added_thickness_angstrom": {"mean": 2.679, "standard_error": 0.024}, "slab_gap_r2SCAN_plus_HSE06_opening_eV": {"mean": 3.527, "standard_error": 0.054}, "energy_per_cation_from_crystalline_oxide_eV": {"mean": 0.107, "standard_error": 0.031}, "single_cells_shifts_V": [-0.04, -0.56, -0.54, 0.15, -0.39, -0.08, 0.77, -0.23, 0.81, -0.65, -0.32, -2.62, 0.92, 0.64, 1.09, 0.51, -1.05, -0.79, 0.57, 0.61, -1.85, 1.35, 0.24, -0.12, 0.48, -1.5, 0.43, -0.96, 1.2, 0.12, 0.13, -0.95, -0.27, 0.49, -0.33, 0.84, -1.0, -0.13, -0.24, -0.15, 0.14, 1.38, 0.51, -0.51, -0.73, 0.26, 1.68, 1.64, -0.16, 0.0, -0.28, -0.26, -0.42, -0.33, -0.14, -0.75, 0.66, -0.46, 0.27, -0.74, -0.56, -0.73, -0.02, -1.68, 0.28, -0.11, 0.6, 0.06, 1.34, -3.11, 0.96, 3.25, 0.4, -1.72, 0.47, -0.39, 0.87, -0.87, -0.24, -0.72, 0.85, -0.16, 0.83, -0.67, 0.12, 1.04, -0.65, 0.43, 0.26, -0.69, 0.16, 1.32, 0.75, 0.04, -0.69, -0.84, -0.26, -1.67, 0.13, 0.27, -0.49, 0.38, -1.08, -1.2, -0.63, 0.31, -0.12, -0.74, -1.1, -0.03, 0.16, 1.24, -0.27, 0.38, 0.25, -0.3, -0.55, 0.34, 0.24, -0.98, -1.66, 0.67, 1.0, 0.25, 0.41], "report": "Means over 125 cells, each ± its standard error. Learned potentials melted, quenched and relaxed them, and r²SCAN relaxed their middles further.\nLeft out: 2 because the gap was under 0.2 eV; 1 because an atom of the melt reached an outer face.\nThreshold shift from the blank: −0.05 ± 0.08 V. Single cells scatter by 0.87 V, with quartiles of −0.56, −0.04 and +0.47 V.\nThat is a dipole of −0.02 ± 0.03 D for each added cation, counted positive where the hafnia's side is positive.\nFrom the stack with no layer, the shift would be +0.20 ± 0.08 V. The check against measurements didn't settle which zero is better.\nFormal ionic charges on the same atoms, with no electronic screening, would give +0.32 ± 0.32 V from the blank.\nIn 4 of the cells, HSE06 at fixed atoms moves the shift by −0.03 ± 0.02 V. That isn't included.\nNo measured shift was compared for Mo.\nMeasured with Sc alone, in other stacks: −0.05 V for a whole film of its oxide, with fixed charge taken out (Adachi et al., ECS Transactions 11(4), 157, 2007).\nMo: effective coordination number 4.1, with Mo–O bonds of 1.80 Å. Of its oxygens, 14% also bind Si and 42% Hf. Its depths have a standard deviation of 1.3 Å.\nSc: effective coordination number 4.8, with Sc–O bonds of 2.07 Å. Of its oxygens, 36% also bind Si and 55% Hf. Its depths have a standard deviation of 2.0 Å.\nAgainst the stack with no layer, Si–O–Si bridges change by −1.4 ± 0.2 a cell, and oxygens on just one Si by +2.8 ± 0.4. Against the blank, whose HfO₂ itself opens about two bridges, they change by +0.7 ± 0.2 and −1.4 ± 0.4.\nThickness added to the stack with no layer: +2.68 ± 0.02 Å. The melt was held 2.68 Å taller, by an assumed 36.9 Å³ for each added cation with its oxygen, so this thickness mostly repeats an input.\nGap of the whole slab: 3.53 ± 0.05 eV, against 5.10 in the blank. It is r²SCAN's mean of 2.47 eV, plus the 1.06 eV that HSE06 adds in 4 of the cells.\nIn r²SCAN the highest filled state lies 95% on O, with 34% in the two unmelted outer layers. In r²SCAN the lowest empty state lies 55% on Mo, 38% on O, with 1% in the two unmelted outer layers. A state's shares are as our DFT code divides it among the atoms, and another division would give other shares.\nEnergy to take in a cation from MoO₃ (space group 52, relaxed in r²SCAN in VASP) and Sc₂O₃ (space group 206, relaxed in r²SCAN in VASP): +0.11 ± 0.03 eV. It includes what the fast quench leaves in the glass.\nr²SCAN's root mean square force on the melted atoms was 0.19 eV/Å before it relaxed them. The largest force left in a cell has a median of 0.10 eV/Å, and is at most 1.27.", "run_times": ["melt and quench of 2 cells with the learned potential PET-MAD, 64 runs (167 atoms): 2,486 to 5,265 s each on 4 vCPUs (AMD EPYC, Intel Xeon).", "r²SCAN relaxation in our DFT code, 127 runs (167 atoms): 100 to 968 s each on 16 vCPUs (AMD EPYC, Intel Xeon).", "HSE06 single point in our DFT code, 4 runs (167 atoms): 435 to 449 s each on 16 vCPUs (AMD EPYC)."]}